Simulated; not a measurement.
{"formula": "KNaSrBr4", "space_group": "Imma", "property": "orbital make-up of the electronic states", "method": {"name": "r²SCAN+rVV10, with Löwdin's projections of the states", "program": "our DFT code", "known_error": "In our tests on 61 crystals, our DFT code and VASP agreed within 0.05 eV on a centre and 1 point on a share nine times in ten, but another choice of orbitals often changes a share by 10 to 60% of itself, and typically moves a centre by 0.1 eV, or by 0.3 for an early metal's d and 0.7 for a metal's p."}, "notes": ["Our DFT code projects the states on free atoms' orbitals, made orthogonal by Löwdin's method, and our own script averages over energy, so counts and shares are approximate.", "A shell's centre is the mean energy of the middle 80% of its filled states, over all its element's atoms, and its marks are the means around their 10% and 90% points. Its count includes its share of the bonds, so a formally empty shell has one too.", "Energies are from the valence-band top, and states are counted down to −17 eV. A shell may have gaps between its marks, so its centre is a mean and needn't be a level. Weight in a distant band can pull a mark far out, and the centre too.", "The shares of the highest filled and the lowest empty state are means over any states that are degenerate with them. Those within 0.3 eV can differ, since a flatter band nearby can outweigh that state.", "The empty d shell of Sr is projected on for the shares, and not for the counts.", "The d shell of Sr is wide enough to take in part of the neighbours' states, so its weight in the filled states can be too high.", "These states are calculated without spin–orbit coupling, which would split Br 4p.", "The remaining notes are on the crystal's structure and ground state.", "The gap of a halide in r²SCAN+rVV10 is typically 25 to 35% too narrow, by our tests."], "caution": "Some of these results are doubtful; see the notes after them.", "structure": {"cell": {"a": 9.976, "b": 9.587, "c": 9.95}, "sites": [["K", "4e", 0, 0.25, 0.5865], ["Na", "4c", 0.25, 0.25, 0.25], ["Sr", "4a", 0, 0, 0], ["Br", "8h", 0, 0.0586, 0.2949], ["Br", "8i", 0.1892, 0.25, -0.0356]], "relaxed_in": "r²SCAN+rVV10", "starting_structure": "a calculated one from the Alexandria database"}, "values": {"filled_shells": {"K 3p": {"electrons_per_atom": 6.0, "centre_eV": -11.58, "lower_mark_eV": -11.7, "upper_mark_eV": -11.5}, "Br 4p": {"electrons_per_atom": 5.8, "centre_eV": -1.02, "lower_mark_eV": -1.8, "upper_mark_eV": -0.3}}, "shares_within_0.3_eV_of_the_valence_band_top_percent": {"Br 4p": 97, "Sr 4d": 2, "the rest": 2}, "shares_within_0.3_eV_of_the_conduction_band_bottom_percent": {"Sr 4d": 14, "Br 4p": 3, "the rest": 84}, "shares_of_the_highest_filled_state_percent": {"Br 4p": 99, "the rest": 1}, "shares_of_the_lowest_empty_state_percent": {"Sr 4d": 11, "the rest": 88}}, "ground_state": {"method": "r²SCAN+rVV10", "program": "our DFT code", "energy_above_hull_meV_per_atom": 58, "magnetic_order": "none"}, "notes_on_the_results": {"notes": ["The highest energy at which K 3p holds most of the states is −11.47 eV, and the next band begins 9.30 eV above that.", "The rest of the states lies in shells that aren't named, such as most elements' outer s, or in no orbital, as between the atoms. At the conduction-band bottom it is so large that the named shells are a poor description. Most metals' empty p shells aren't projected on, so their neighbours' counts and shares take in part of that weight.", "The remaining notes are on the crystal's structure and ground state.", "The crystal's relaxation moved far from the starting structure."]}, "run_times": {"this_property": ["Our DFT code, r²SCAN+rVV10 single point with density of states, 2 runs (14 atoms, 4×4×4 k-mesh, 8×8×8 k-mesh for the density of states): 41 to 45 s each on 16 vCPUs (Intel Xeon).", "Of these, the runs added for the analysis of the shells (methods run: r²SCAN+rVV10) used 12 vCPU-minutes.", "Of these, the runs added for the analysis of the band edges (methods run: r²SCAN+rVV10) used 11 vCPU-minutes.", "A calculation may also rest on runs that weren't added for it."]}}